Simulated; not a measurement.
{"formula": "Ag5Si2Te7", "space_group": "C2", "property": "relaxed structure and formation energy", "method": {"name": "r²SCAN+rVV10", "program": "dft"}, "notes": ["The values with spin–orbit coupling rest on a further run, with no atom moved. All the others leave it out.", "The hull is built from a list of measured and predicted phases of these elements, in the same method. Most of those were relaxed by a learned potential and then loosely by DFT, which in a few left the potential's cell as it was.", "In our tests the cohesive energies of 22 transition metals missed by 0.4 eV per atom on average, and a compound carries its elements' errors in proportion.", "The states at the Fermi level are averaged over about 0.1 eV.", "A label such as Ag1 counts that element's sites, in the structure's order.", "The formation energy is relative to fcc Ag, diamond Si and trigonal Te."], "caution": "Some of these results are doubtful; see the notes after them.", "values": {"formation_energy_eV_per_atom": -0.062, "energy_above_hull_meV_per_atom": 19, "cohesive_energy_eV_per_atom": 3.13, "band_gap_eV": 0.0, "states_at_fermi_level_per_eV_per_atom": 0.45, "unenhanced_sommerfeld_coefficient_mJ_per_K2_per_mol_of_atoms": 1.06, "density_g_per_cm3": 5.92, "volume_Å3_per_atom": 29.81, "magnetic_order": "none", "formation_energy_with_spin_orbit_eV_per_atom": -0.059, "band_gap_with_spin_orbit_eV": 0.0, "states_at_fermi_level_with_spin_orbit_per_eV_per_atom": 0.4, "dimensions_of_bonding": 3, "is_polar": true, "nearest_neighbours_Å": {"Si–Te": 2.51, "Ag–Te": 2.73}, "neighbours": {"Ag1, Ag2 and Ag3": "4 Te at 2.73 to 2.79 Å [AgTe₄ tetrahedron, angles 101 to 119°]", "Si": "4 Te (2 at 2.51, 1 at 2.52 and 1 at 2.61 Å) [SiTe₄ tetrahedron, angles 105 to 112°]", "Te1": "2 Si at 2.61 Å and 2 Ag at 2.79 Å", "Te2, Te3 and Te4": "1 Si at 2.51 to 2.52 Å and 3 Ag at 2.73 to 2.78 Å"}, "lowest_mixture_of_other_formulas": [{"formula": "Ag8SiTe6", "space_group": "Pmn2_1", "share_of_atoms": 0.67, "formation_energy_eV_per_atom": -0.085, "structure_is_from": "Alexandria"}, {"formula": "SiTe2", "space_group": "P2_1/c", "share_of_atoms": 0.295, "formation_energy_eV_per_atom": -0.082, "structure_is_by_analogy": true}, {"formula": "Te", "share_of_atoms": 0.036}], "energy_above_that_mixture_meV_per_atom": 19}, "structure": {"cell": {"a": 13.633, "b": 6.447, "c": 9.642, "beta": 99.91}, "sites": [["Ag", "2a", 0, 0, 0], ["Ag", "4c", 0.1388, 0.0268, 0.4435], ["Ag", "4c", 0.2072, 0.514, 0.1411], ["Si", "4c", 0.0739, 0.5014, 0.7144], ["Te", "2b", 0, 0.734, 0.5], ["Te", "4c", 0.0608, 0.2747, 0.2201], ["Te", "4c", 0.1413, 0.7517, 0.9075], ["Te", "4c", 0.2162, 0.2948, 0.6525]], "relaxed_in": "r²SCAN+rVV10", "before_relaxation": {"source": "a guess, made by putting other elements into a known structure and scaling its cell", "space_group": "C2", "cell": {"a": 13.988, "b": 6.253, "c": 9.88, "beta": 98.07}, "sites": [["Ag", "2a", 0, 0, 0], ["Ag", "4c", 0.1451, 0.0042, 0.4268], ["Ag", "4c", 0.2146, 0.4993, 0.1424], ["Si", "4c", 0.0742, 0.489, 0.7235], ["Te", "2b", 0, 0.7834, 0.5], ["Te", "4c", 0.0828, 0.2319, 0.2079], ["Te", "4c", 0.1481, 0.769, 0.9451], ["Te", "4c", 0.2251, 0.2298, 0.6379]]}}, "notes_on_the_results": {"notes": ["DFT reaches this structure both by itself and after a learned potential has taken the relaxation's first steps. No distortion of lower symmetry was looked for, except any that an order of spins or orbitals brings, so the crystal may be unstable against one.", "The crystal's relaxation moved far from the starting structure.", "Through their 4 Te, Ag1 and Ag3 each share corners with 8 Ag (Ag–Te–Ag 100 to 113°) and 4 Si. Through its 4 Te, Ag2 shares corners with 7 Ag (Ag–Te–Ag 95 to 113°) and 5 Si. Through its 4 Te, Si shares corners with 11 Ag and 1 Si (Si–Te–Si 110°).", "Another structure of this formula, one built by analogy with a form of Cu₅Si₂S₇, in space group Cc, lies 4 meV per atom above the crystal, which counts as a tie, and has nearly the same volume.", "No lower state came from starting with parallel spins."], "on_the_method": {"known_error": "On compounds with a large volume per atom in our tests, it missed measured formation enthalpies by 0.06 eV per atom and volumes by 1.7% on average. Its competing phases and elements may have used any of our builds. Put on one zero, their energies agreed within 0.13 meV per atom in nine of ten, but about one magnetic run in fifty ended in another state."}}, "run_times": {"relaxation_and_ground_state": ["The learned potential PET-MAD, first guess at the structure, which DFT may not use (14 atoms): 13 s on 4 vCPUs (AMD EPYC).", "r²SCAN+rVV10 single point, 5 runs (14 atoms): from 18 s (100 k-points, light settings) to 42 s (100 k-points, spin-polarised, light settings) on 16 vCPUs (Intel Xeon), summing to 2.4 min.", "r²SCAN+rVV10 single point (14 atoms, 24 k-points, spin-polarised): 78 s on 4 vCPUs (Intel Xeon).", "r²SCAN+rVV10 relaxation, 2 runs (14 atoms, 6 steps): 13 s (36 k-points) and 57 s (100 k-points) on 16 vCPUs.", "r²SCAN+rVV10 single point with band energies (14 atoms, 108 k-points, bands at 164 k-points): 58 s on 16 vCPUs (Intel Xeon).", "r²SCAN+rVV10 single point with density of states (14 atoms, 50 k-points, 400-point k-mesh for the density of states): 26 s on 16 vCPUs (Intel Xeon).", "r²SCAN+rVV10+SOC single point with density of states (14 atoms, 50 k-points, 400-point k-mesh for the density of states): 2.4 min on 16 vCPUs (Intel Xeon).", "Together these used 2.1 vCPU-hours."]}}